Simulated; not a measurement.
{"formula": "La2GeBrCl", "space_group": "P3m1", "property": "effective masses", "method": {"name": "r²SCAN+rVV10 without spin–orbit coupling or phonons, as the bare bands' conductivity masses, averaged over each edge's carriers at 300 K", "program": "The DFT code and BoltzTraP2 26.3.1", "known_error": "In our tests against HSE06 with spin–orbit coupling, r²SCAN's mean masses were 8% off for the electrons of 12 semiconductors and 13% off for the holes of nine, which were mostly too light."}, "notes": ["A carrier's mass is the harmonic mean over directions.", "The distance to the next band is the least at one k-point, among the states within 0.1 eV of the edge.", "Spin–orbit coupling splits a degenerate valence top, and can make the holes' density-of-states mass lighter."], "caution": "The crystal's structure or ground state is in some doubt; see the notes after the results.", "values": {"electron_mass_mₑ": 0.42, "electron_masses_by_direction_mₑ": {"in the ab plane": 0.34, "along c": 0.82}, "electron_density_of_states_mass_mₑ": 1.2, "effective_density_of_conduction_states_at_300_K_per_cm3": 3.2e+19, "conduction_bottom_at": "M", "distance_to_the_next_conduction_band_eV": 1.64, "hole_mass_mₑ": 2.0, "hole_masses_by_direction_mₑ": {"in the ab plane": 1.4, "along c": 21}, "hole_density_of_states_mass_mₑ": 4.8, "effective_density_of_valence_states_at_300_K_per_cm3": 2.7e+20, "valence_top_at": "Γ", "distance_to_the_next_valence_band_eV": 0.0}, "structure": {"cell": {"a": 4.417, "c": 9.284}, "sites": [["La", "1a", 0, 0, 0], ["La", "1b", "1/3", "2/3", 0.3671], ["Ge", "1c", "2/3", "1/3", 0.1863], ["Br", "1a", 0, 0, 0.5585], ["Cl", "1b", "1/3", "2/3", 0.8436]], "relaxed_in": "r²SCAN+rVV10", "starting_structure": "a calculated one from the Open Quantum Materials Database"}, "ground_state": {"method": "r²SCAN+rVV10", "program": "dft", "energy_above_hull_meV_per_atom": 3, "magnetic_order": "none"}, "notes_on_the_results": {"notes": ["Two bands meet at the valence top, to within 5 meV.", "The remaining notes are on the crystal's structure and ground state.", "At its size, the gap in r²SCAN+rVV10 is typically 20 to 40% too narrow, by our tests, and can be under half the real one."]}, "run_times": {"this_property": ["r²SCAN+rVV10 single point with band energies, 2 runs (5 atoms, 196 k-points): 9 s (bands at 1 k-point) and 14 s (bands at 54 k-points) on 4 vCPUs (Intel Xeon).", "r²SCAN+rVV10 single point with band energies, 5 runs (5 atoms, 196 k-points): from 7 s to 14 s (both of those: bands at 320 k-points) on 16 vCPUs, summing to 49 s.", "BoltzTraP2, band interpolation and Boltzmann transport (5 atoms, 3 bands, 772 irreducible k-points): 42 s on 4 vCPUs (AMD EPYC).", "Together these used 17 vCPU-minutes."]}}